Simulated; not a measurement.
{"formula": "HfRuPtAl", "space_group": "I-4m2", "property": "relaxed structure and formation energy", "method": {"name": "r²SCAN", "program": "dft", "known_error": "On alloys and other crystals with few anions or none in our tests, it missed measured formation enthalpies by 0.05 eV per atom and volumes by 1.5% on average. Its competing phases and elements may have used any of our builds. Put on one zero, their energies agreed within 0.13 meV per atom in nine of ten, but about one magnetic run in fifty ended in another state."}, "notes": ["A learned potential took the relaxation's first steps, and DFT finished it. No distortion of lower symmetry was looked for, except any that an order of spins or orbitals brings, so the crystal may be unstable against one.", "The values with spin–orbit coupling rest on a further run, with no atom moved. All the others leave it out.", "The hull is built from a list of measured and predicted phases of these elements, in the same method. Most of those were relaxed by a learned potential and then loosely by DFT, which in a few left the potential's cell as it was.", "In our tests the cohesive energies of 22 transition metals missed by 0.4 eV per atom on average, and a compound carries its elements' errors in proportion.", "The states at the Fermi level are averaged over about 0.1 eV.", "Our list of phases has no other structure of this formula, so none was compared."], "values": {"formation_energy_eV_per_atom": -0.972, "energy_above_hull_meV_per_atom": 66, "cohesive_energy_eV_per_atom": 6.45, "band_gap_eV": 0.0, "states_at_fermi_level_per_eV_per_atom": 0.2, "unenhanced_sommerfeld_coefficient_mJ_per_K2_per_mol_of_atoms": 0.48, "density_g_per_cm3": 13.29, "volume_Å3_per_atom": 15.67, "magnetic_order": "none", "list_of_orders": [{"order": "spins opposed in 2/3 of the Ru–Ru pairs at 4.47 Å (0.7 μB on Ru)", "energy_meV_per_magnetic_atom": -7.3}, {"order": "parallel spins (0.6 μB on Ru and 0.2 μB on Pt)", "energy_meV_per_magnetic_atom": 0}, {"order": "no moments", "energy_meV_per_magnetic_atom": 29}], "formation_energy_with_spin_orbit_eV_per_atom": -0.969, "band_gap_with_spin_orbit_eV": 0.0, "states_at_fermi_level_with_spin_orbit_per_eV_per_atom": 0.21, "dimensions_of_bonding": 3, "is_polar": false, "nearest_neighbours_Å": {"Hf–Pt": 2.74, "Hf–Ru": 2.74, "Ru–Al": 2.74}, "neighbours": {"Hf": "4 Ru at 2.74 Å, 4 Pt at 2.74 Å and 4 Al at 3.01 Å [cuboctahedron]", "Ru": "4 Hf at 2.74 Å, 4 Al at 2.74 Å and 4 Pt at 3.01 Å [cuboctahedron]", "Pt": "4 Hf at 2.74 Å, 4 Al at 2.74 Å and 4 Ru at 3.01 Å [cuboctahedron]", "Al": "4 Ru at 2.74 Å, 4 Pt at 2.74 Å and 4 Hf at 3.01 Å [cuboctahedron]"}, "lowest_mixture_of_other_formulas": [{"formula": "Pt2HfAl", "space_group": "P6_3/mmc", "share_of_atoms": 0.375, "formation_energy_eV_per_atom": -1.233, "structure_is_from": "our own calculations"}, {"formula": "Hf5Ru6Al", "space_group": "Immm", "share_of_atoms": 0.375, "formation_energy_eV_per_atom": -0.861, "structure_is_from": "Alexandria"}, {"formula": "RuPtAl2", "space_group": "P4/mmm", "share_of_atoms": 0.25, "formation_energy_eV_per_atom": -1.01, "structure_is_from": "OQMD"}], "energy_above_that_mixture_meV_per_atom": 66}, "structure": {"cell": {"a": 4.251, "c": 6.939}, "sites": [["Hf", "2a", 0, 0, 0], ["Ru", "2c", 0, 0.5, 0.25], ["Pt", "2d", 0, 0.5, 0.75], ["Al", "2b", 0, 0, 0.5]], "relaxed_in": "r²SCAN", "before_relaxation": {"source": "a calculated one from the Alexandria database", "space_group": "F-43m", "cell": {"a": 6.349}, "sites": [["Hf", "4a", 0, 0, 0], ["Ru", "4c", 0.25, 0.25, 0.25], ["Pt", "4d", 0.75, 0.75, 0.75], ["Al", "4b", 0.5, 0.5, 0.5]]}}, "notes_on_the_results": {"notes": ["The crystal's relaxation began in space group F-43m with 4 atoms in the primitive cell, and didn't keep that symmetry.", "The formation energy is relative to hcp Hf, hcp Ru, fcc Pt and fcc Al.", "This is the lowest state found from ten collinear starts. The list's distances and energies, per Ru, are from rougher runs with fewer k-points, on the structure relaxed from parallel spins. With the two compared states relaxed and with the full k-points, this state lies 192 meV per Ru below parallel spins."]}, "run_times": {"relaxation_and_ground_state": ["The learned potential PET-MAD, first guess at the structure, which DFT may not use (4 atoms): 13 s on 4 vCPUs (AMD EPYC).", "r²SCAN single point, 18 runs: from 3 s (4 atoms, 8×8×8 k-mesh, light settings) to 52 s (16 atoms, 128 k-points, spin-polarised, light settings) on 4 vCPUs, summing to 4.6 min.", "r²SCAN single point, 3 runs (spin-polarised): from 36 s (16 atoms, 128 k-points, light settings) to 70 s (16 atoms, 864 k-points) on 16 vCPUs (Intel Xeon), summing to 2.4 min.", "r²SCAN relaxation, 3 runs (4 atoms, 4 steps): from 11 s (9×9×9 k-mesh) to 19 s (3,456 k-points) on 4 vCPUs (Intel Xeon), summing to 49 s.", "r²SCAN relaxation, 7 runs (spin-polarised): from 13 s (4 atoms, 3,456 k-points, 2 steps) to 3.0 min (16 atoms, 864 k-points, 10 steps) on 16 vCPUs, summing to 7.5 min.", "r²SCAN single point, 2 runs (8 atoms, 256 k-points, spin-polarised, light settings): 24 to 50 s each on 4 vCPUs.", "r²SCAN single point with band energies (4 atoms, 9×9×9 k-mesh, bands at 301 k-points): 20 s on 4 vCPUs (Intel Xeon).", "r²SCAN single point with density of states (4 atoms, 14×14×14 k-mesh): 24 s on 4 vCPUs (Intel Xeon).", "r²SCAN+SOC single point with density of states (4 atoms, 14×14×14 k-mesh): 27 s on 16 vCPUs (Intel Xeon).", "Together these used 3.3 vCPU-hours."]}}